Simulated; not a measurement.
{"series": "the W 4f line of W that is bonded to ten W, one Hf and one O at an interface, from that of the W electrode there, by the stack", "what_changes": "the stack, and the atom's own place and strain", "about": "These values are gathered from the members' own records, and the series may have further members that aren't given here. A pair of members is compared in the methods that have both. The methods disagree on it if two put it in opposite orders, each by more than any stated margin, and it's otherwise too close to tell if one is within that margin. Signs are counted likewise. A percentage is null where the mean size is within the margin. Agreement between methods doesn't show that they're right.", "quantities": [{"quantity": "its shift, in eV", "methods_and_checks": ["XPS binding energies by ΔSCF in VASP 6.6.1, with plane waves to 420 eV and PAW potentials, in the meta-GGA r²SCAN, the meta-GGA LAK and the GGA PBEsol, each self-consistent. A binding energy is the total energy with one core electron taken from one atom, less the ground state's, with the atoms held. The valence electrons relax about the hole. The hole is spherical and has no spin, and the other core electrons are frozen, so there are no multiplets, spin–orbit splittings, satellites or widths. The structures were relaxed beforehand in our DFT code's r²SCAN. The runs have the one k-point (¼, ¼, 0), 0.2 eV of Gaussian smearing and no spin. The electron goes to the Fermi level, so the cell stays neutral. The hole's periodic images are removed by this study's own model of a Gaussian charge between grounded plates, with the oxide's calculated optical permittivity. The metal's electrons screen the hole, partly on its own atom, whose gain is counted in the bands within about 1 eV of the Fermi level. Holes are made only in the metal and within about 5.5 Å of it, since in so small a cell a further one and its images can pull the oxide's conduction band down to the Fermi level. Each binding energy is calculated as a difference from the same line in a gas, and put on an absolute scale by the measured W 4f₇/₂ at 37.92 eV in W(CO)₆ (as given in Chen, Lawrence Berkeley Laboratory preprint LBL-11443, 1980). A shift uses no measured value. Against measurements, this study's HSE06 values (r²SCAN's at metals) were off on average by 0.32 eV (28.4%) in 55 shifts of atoms at interfaces or defects (with the right sign in 50 of the 51 of 0.3 eV or more), 0.33 eV (12.1%) in 16 shifts between layers (with the right sign in 16 of the 16 of 0.3 eV or more) and 0.42 eV (42% of a typical shift of 1 eV) in 38 lines counted from another element's or from a metal's Fermi level. Our marks are 25% with nine right signs in ten for each of the first two groups, and 0.5 eV for the third. By those, the first misses. Without GeO₂'s values, whose miss led us to change Ge's PAW file, the first group was 0.29 eV (26.6%) off, and the first misses. 49 more measured values have no calculated one. A measured peak's assignment to a bonding is itself often inferred, and some were measured on another shell, as Ga's and Ge's 3d. Of the shifts in the first two groups, W's 3 were 0.08 eV (22%) off, too small. As a test of the frozen core, HSE06's shifts between gas molecules were set against all-electron ΔSCF in PySCF: W 4f was, in one shift, 0.20 eV (5%) too large. Each value is one atom's, in one small model, and atoms of one bonding differ by a few tenths of an eV in a glass. The core is frozen but for the hole."], "members": [{"member": "W11 in a stack of monoclinic HfO₂(010) between W(110) electrodes, in the electrode's outer plane at interface 2", "r²SCAN": -0.21, "LAK": -0.22, "PBEsol": -0.18}, {"member": "W70 in a stack of amorphous HfO₂ between W(110) electrodes, in the electrode's outer plane at interface 1", "note": "In r²SCAN this glass's bands lie about 0.3 eV lower in its middle than near its faces, which a charged defect feels. ", "r²SCAN": 0.14, "LAK": 0.13, "PBEsol": 0.12}, {"member": "W71 in a stack of amorphous HfO₂ between W(110) electrodes, in the electrode's outer plane at interface 1", "note": "In r²SCAN this glass's bands lie about 0.3 eV lower in its middle than near its faces, which a charged defect feels. ", "r²SCAN": -0.28, "LAK": -0.3, "PBEsol": -0.25}], "agreement": {"margin": 0.1, "all methods": {"on_each_member's_sign": {"agree": 3, "disagree": 0}, "on_each_pair's_order": {"agree": 2, "disagree": 0, "too_close_to_tell": 1}}, "LAK against r²SCAN": {"on_each_member's_sign": {"agree": 3, "disagree": 0}, "on_each_pair's_order": {"agree": 2, "disagree": 0, "too_close_to_tell": 1}, "mean_difference": -0.0133, "mean_absolute_difference_as_percent_of_the_mean_size": 6.3, "mean_absolute_difference_in_changes_between_members_as_percent_of_their_mean_size": 2.4}, "PBEsol against r²SCAN": {"on_each_member's_sign": {"agree": 3, "disagree": 0}, "on_each_pair's_order": {"agree": 2, "disagree": 0, "too_close_to_tell": 1}, "mean_difference": 0.0133, "mean_absolute_difference_as_percent_of_the_mean_size": 12.7, "mean_absolute_difference_in_changes_between_members_as_percent_of_their_mean_size": 11.9}}}]}